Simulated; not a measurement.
{"step": "TiNCl3* → TiNCl2* + Cl*", "face": "TiN(100)", "about": "Part of a network of reactions for the thermal atomic layer deposition of TiN on itself. The slab was cut from the crystal at rev-vdW-DF2's lattice (a = 4.230 Å), and is 6.4 Å thick, with its lowest 50% of atoms held and N and Ti outermost. In rev-vdW-DF2 it had the lowest surface energy of 6 endings with the film's own formula, of 6 low-index faces that aren't polar, each in its smallest cell. In rev-vdW-DF2's tests of this slab with Cl, CO and an adatom, a finer k-mesh than the energies' moved an energy of adsorption by up to 0.03 eV (1.4%), a wider cell (where the site was the same) by 0.010 eV (0.5%), and more held layers by 0.12 eV (6.2%), where the percentages are of those energies' mean size. Its low work function can bring the program's warning of density in the vacuum, but 7.5 Å more vacuum moved the energies of NH₃, NH₂ and Br by under 0.001 eV (0.1% of their binding). Vibrations are taken on a rigid slab, so by the reduced mass the stretch of a bond to one of its N, other than H's, can be a quarter or more too low.", "method": "Plane-wave PAW DFT in our DFT code. rev-vdW-DF2 made the structures and vibrations, from starts that learned potentials proposed, and r²SCAN+rVV10, optB88-vdW and RPBE are single points on those structures. optB88-vdW is close kin to rev-vdW-DF2, so their agreement shows little, and RPBE has no dispersion, so it binds large fragments too weakly. A star marks what is adsorbed. Each fragment is alone in its cell on a clean face, where a film that grows is crowded and rough. Energies are electronic, with no zero-point energy unless they say so. The slab is Ti48N48, with its lowest 48 atoms held, in a cell of 1.07 nm² by 22.5 Å, with a dipole correction. Its k-mesh is 2×2 shifted for structures and 3×3 for energies, which are extrapolated from a Gaussian smearing of 0.2 eV. Each energy had a search for lower electronic states. rev-vdW-DF2's also tested for a magnet, and the other methods have spin only where it found one. Wavenumbers are with the slab held still, so by the reduced mass the stretch of a bond to one of its atoms is too low, by up to about half where that atom is much the lighter. Reactants and products are each at their lowest found, and apart, from runs that aren't among those timed here. Atoms count as bonded within 1.22 times the sum of their covalent radii plus 0.1 Å, and hollows of different stacking aren't told apart.", "search": "The learned potential PET-MAD began 18 scans and 40 guesses with the bonds half made, and refined the lowest, which it also tried at 24 other places. Another learned potential climbed from 32 copies of the lowest tops. DFT tried 1 of the lowest paths, and a lower one may exist. Moves between sites and conformers are taken to be faster than the step. One calculator jumped between all these structures, which is the likely cause of any warning on its trajectory's energy.", "known_errors": ["Against 15 barriers of small molecules on Ru, Rh, Ir and NiAl, derived from measurements (three are those of functionals that match molecular beams, one of them RPBE), the mean absolute error was 0.41 eV (46% of the mean size) in rev-vdW-DF2, 0.50 (55%) in r²SCAN+rVV10, 0.35 (39%) in optB88-vdW and 0.16 (18%) in RPBE. On average rev-vdW-DF2 put the 7 from the gas 0.56 eV (77%) too low, the 5 splittings on the surface 0.29 eV (31%) too low and the 3 recombinations 0.28 eV (22%) too high. In rev-vdW-DF2, 29 differences between them of over 0.2 eV (0.87 on average) were 58% off, and 86% had the right sign. So rev-vdW-DF2 missed our pass mark (0.2 eV and 25%, with differences under 50% off and 85% right in sign). RPBE met it. Trends between faces are barely tested. No measured case had a halogen, a precursor or a large ligand, or was on Mo or a silicide.", "In all 26 whole reactions that were checked against tabulated enthalpies (of metal halides, carbonyls and RuO₄), all four methods put the way from the gaseous precursor to the film too far uphill, by a mean 1.6 to 1.9 eV a molecule (47% to 57% of the mean size). Their spread doesn't show this error, and how it's shared among the steps is unknown.", "A random 162 steps were searched again on PET-MAD alone, about three times as hard and from another seed. In rev-vdW-DF2 its top was over 0.1 eV lower (about 14% of a typical barrier) in 24, and that much higher in 11. Only 10 of the lower ones were converged saddles that lead to the products, and those were at most 0.5 eV lower.", "As a test of the program alone, VASP made r²SCAN+rVV10 single points on the same structures for 1099 steps of smaller fragments without spin. Its barriers differed from our DFT code's by a mean 0.004 eV (0.6% of their mean size), and by at most 0.03."], "outcome": "The top is a saddle that was converged on DFT's forces, with a negative curvature along its mode. DFT relaxations from its two sides gave the structures before and after it. Those could stop at 0.05 eV/Å, so either may be a shelf and no true minimum.", "top_above_the_reactants_eV": {"rev-vdW-DF2": 0.66, "r²SCAN+rVV10": 0.72, "optB88-vdW": 0.65, "RPBE": 0.59, "range": "0.13 eV, 20% of their mean size (0.07 eV without RPBE)"}, "reaction_energy_eV": {"rev-vdW-DF2": 0.31, "r²SCAN+rVV10": 0.33, "optB88-vdW": 0.3, "RPBE": 0.06, "range": "0.27 eV, 108% of their mean size (0.03 eV without RPBE)", "signs": "agree"}, "rates": {"about": "By transition-state theory, at kT/h over the highest in free energy of the top and the two sides, with no tunnelling, diffusion or count of equivalent paths. Where two fragments meet, a constant is per site, and is to be multiplied by both coverages. The adsorbate's atoms vibrate harmonically on a rigid slab, with imaginary modes and those under 50 cm⁻¹ raised to that, which understates the entropy of what is loosely bound.", "°C": [200, 300, 400], "forward": {"rev-vdW-DF2_zero_point_change_to_the_top_eV": -0.01, "rev-vdW-DF2_prefactor_over_the_top_at_300_°C_per_s": "6.2e+12", "log10_rate_constant_per_s": {"rev-vdW-DF2": [5.9, 7.1, 8.0], "r²SCAN+rVV10": [5.3, 6.6, 7.5], "optB88-vdW": [6.0, 7.2, 8.0], "RPBE": [6.6, 7.7, 8.5], "range": [1.3, 1.1, 1.0], "range_without_RPBE": [0.7, 0.6, 0.5]}}, "backward": {"rev-vdW-DF2_zero_point_change_to_the_top_eV": 0.0, "rev-vdW-DF2_prefactor_over_the_top_at_300_°C_per_s": "9.8e+11", "log10_rate_constant_per_s": {"rev-vdW-DF2": [8.4, 9.0, 9.4], "r²SCAN+rVV10": [7.9, 8.6, 9.1], "optB88-vdW": [8.3, 8.9, 9.4], "RPBE": [6.3, 7.3, 8.0], "range": [2.1, 1.7, 1.4], "range_without_RPBE": [0.5, 0.4, 0.3]}}}, "in_rev-vdW-DF2": {"apart": {"TiNCl3*": "Ti to 1 N and 4 Ti; Cl to 1 Ti (×3); N to 1 Ti", "TiNCl2*": "Ti to 1 N and 4 Ti; Cl to 1 Ti (×2); N to 1 Ti", "Cl*": "Cl to 1 Ti"}, "along_the_path": {"before": {"eV_against_the_top_on_the_structures_mesh": -0.65, "parting_Ti1–Cl2_Å": 2.57, "bonded": "Ti to 1 N and 4 Ti; Cl to 1 Ti (×3); N to 1 Ti"}, "top": {"eV_against_the_top_on_the_structures_mesh": 0.0, "parting_Ti1–Cl2_Å": 3.78, "bonded": "Ti to 1 N and 4 Ti; Cl to 2 Ti; Cl to 1 Ti (×2); N to 1 Ti"}, "after": {"eV_against_the_top_on_the_structures_mesh": -0.21, "parting_Ti1–Cl2_Å": 4.97, "bonded": "Ti to 1 N and 4 Ti; Cl to 1 Ti (×3); N to 1 Ti"}}, "at_the_top": {"bonds_to_the_slab_Å": {"Ti1–N(s)": [1.99], "Ti1–Ti(s)": [2.76, 3.05, 3.1, 3.3], "Cl2–Ti(s)": [2.61, 2.8], "Cl3–Ti(s)": [2.6], "Cl4–Ti(s)": [2.55], "N5–Ti(s)": [1.87]}, "own_bonds_Å": {"Ti1–Cl3": 2.36, "Ti1–Cl4": 2.36, "Ti1–N5": 1.73}, "bader_charge_e": -1.39, "bader_charges_e": {"Ti1": 1.74, "Cl2": -0.68, "Cl3": -0.67, "Cl4": -0.65, "N5": -1.12}, "work_function_eV": {"clean": 3.17, "with_it": 4.7}, "d_band_centre_of_the_bonded_atoms_when_clean_eV": 0.79, "largest_move_of_a_slab_atom_Å": 0.33, "wavenumbers_cm-1": "46i 83 101 110 138 152 169 198 206 250 274 339 384 595 829", "structure_Å": "Ti1 0.00 0.00 2.10; Cl2 3.34 1.77 2.25; Cl3 0.97 -2.10 2.56; Cl4 -0.13 2.32 2.50; N5 -1.68 -0.40 2.01; Ti(s) -0.17 2.16 -0.04; Ti(s) 2.45 0.47 -0.07; Ti(s) -1.91 -0.44 0.16; Ti(s) 0.72 -2.14 -0.03; N(s) 0.27 0.02 0.13; Ti(s) 3.98 2.88 -0.02"}}, "run_times": ["a search for a fragment's poses with the learned potential PET-MAD (101 atoms): 647 s on 16 vCPUs (Intel Xeon).", "a search for a step's saddles with the learned potential PET-MAD (101 atoms): 489 s on 16 vCPUs (AMD EPYC).", "rev-vdW-DF2 search for a saddle and its ends in our DFT code, with the learned potential PET-MAD choosing the steps (101 atoms): 319 s on 16 vCPUs (AMD EPYC).", "rev-vdW-DF2 relaxation of a slab in our DFT code (96 atoms): 72 s on 16 vCPUs (Intel Xeon).", "rev-vdW-DF2 single point on a slab in our DFT code, with a search for lower electronic states, 3 runs (96 to 101 atoms): 50 to 317 s each on 16 vCPUs (AMD EPYC, Intel Xeon).", "r²SCAN+rVV10 single point on a slab in our DFT code, with a search for lower electronic states, 2 runs (96 to 101 atoms): 131 to 145 s each on 16 vCPUs (AMD EPYC).", "optB88-vdW single point on a slab in our DFT code, with a search for lower electronic states, 2 runs (96 to 101 atoms): 62 to 105 s each on 16 vCPUs (AMD EPYC, Intel Xeon).", "RPBE single point on a slab in our DFT code, with a search for lower electronic states, 2 runs (96 to 101 atoms): 37 to 47 s each on 16 vCPUs (AMD EPYC, Intel Xeon).", "searches for saddles and their ends with a learned potential, and not DFT (101 atoms): 14 s on one shared H100.", "rev-vdW-DF2 force constants of an adsorbate by finite differences in our DFT code (101 atoms): 1,063 s on 16 vCPUs (Intel Xeon)."]}